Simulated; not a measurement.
{"series": "A free film of antipolar orthorhombic (Pbca) HfO2 with (211) faces, 5 layers of cations thick, at its crystal's own lattice, with n × (H2O taken up) on each face of the cell", "what_changes": "the number n", "about": "These values are gathered from the members' own records, and the series may have further members that aren't given here. A pair of members is compared in the methods that have both. The methods disagree on it if two put it in opposite orders, each by more than any stated margin, and it's otherwise too close to tell if one is within that margin. Signs are counted likewise. A percentage is null where the mean size is within the margin. Agreement between methods doesn't show that they're right.", "quantities": [{"quantity": "the mean surface energy of its two faces, against free H2O at 0 K, in J/m²", "methods_and_checks": ["Single points, in VASP unless another code is named, on r²SCAN+rVV10 structures that the learned potential PET-MAD searched, at 0 K with static nuclei. One-shot HSE06 is HSE06's energy and levels on r²SCAN+rVV10's orbitals, without self-consistency. r²SCAN+rVV10's adsorption energies of water, with no vibrations, against 10 heats measured on oxides' powders: 39% off on average (our mark is 25%), and 10 are too large in size; the changes between them are 59% off (mark 50%), and 26 of 33 go the right way. This missed our marks. r²SCAN+rVV10's adsorption energies of water and ammonia, with no vibrations, against 6 from thermal desorption off single faces of TiO2 and MgO: 24% off on average (our mark is 25%), and 5 are too large in size; the changes between them are 40% off (mark 50%), and 6 of 6 go the right way. This met our marks. r²SCAN+rVV10's surface energies with water, against 7 measured on powders: 62% off on average (our mark is 25%), and 0 are too large in size; the changes between them are 92% off (mark 50%), and 13 of 17 go the right way. This missed our marks. A search with twice the effort, from another seed, found a lower form, by over 0.02 J/m², in 3 of 34 films with an ending or moved ions that keep their phase. The largest gain was 0.09 J/m², or 8% of their mean surface energy. The records give the forms so found, but a film with no such start may have missed as much."], "members": [{"member": "n = 4", "r²SCAN+rVV10": 0.509, "r²SCAN": 0.361, "PBEsol": 0.292, "LDA": 0.24, "one-shot HSE06": 0.365}, {"member": "n = 8", "note": "Some of its molecules are on no cation, and its levels depend on how those are turned, so they aren't compared.", "r²SCAN+rVV10": -0.253, "r²SCAN": -0.292, "PBEsol": -0.382, "LDA": -0.72}], "agreement": {"margin": 0.02, "all methods": {"on_each_member's_sign": {"agree": 2, "disagree": 0}, "on_each_pair's_order": {"agree": 1, "disagree": 0}}, "r²SCAN against r²SCAN+rVV10": {"on_each_member's_sign": {"agree": 2, "disagree": 0}, "on_each_pair's_order": {"agree": 1, "disagree": 0}, "mean_difference": -0.0935, "mean_absolute_difference_as_percent_of_the_mean_size": 24.5, "mean_absolute_difference_in_changes_between_members_as_percent_of_their_mean_size": 14.3}, "PBEsol against r²SCAN+rVV10": {"on_each_member's_sign": {"agree": 2, "disagree": 0}, "on_each_pair's_order": {"agree": 1, "disagree": 0}, "mean_difference": -0.173, "mean_absolute_difference_as_percent_of_the_mean_size": 45.4, "mean_absolute_difference_in_changes_between_members_as_percent_of_their_mean_size": 11.5}, "LDA against r²SCAN+rVV10": {"on_each_member's_sign": {"agree": 2, "disagree": 0}, "on_each_pair's_order": {"agree": 1, "disagree": 0}, "mean_difference": -0.368, "mean_absolute_difference_as_percent_of_the_mean_size": 96.6, "mean_absolute_difference_in_changes_between_members_as_percent_of_their_mean_size": 26.0}}}, {"quantity": "the film's energy over the compound's usual crystal, against free H2O at 0 K, in meV per cation", "methods_and_checks": ["Single points, in VASP unless another code is named, on r²SCAN+rVV10 structures that the learned potential PET-MAD searched, at 0 K with static nuclei. One-shot HSE06 is HSE06's energy and levels on r²SCAN+rVV10's orbitals, without self-consistency. r²SCAN+rVV10's adsorption energies of water, with no vibrations, against 10 heats measured on oxides' powders: 39% off on average (our mark is 25%), and 10 are too large in size; the changes between them are 59% off (mark 50%), and 26 of 33 go the right way. This missed our marks. r²SCAN+rVV10's adsorption energies of water and ammonia, with no vibrations, against 6 from thermal desorption off single faces of TiO2 and MgO: 24% off on average (our mark is 25%), and 5 are too large in size; the changes between them are 40% off (mark 50%), and 6 of 6 go the right way. This met our marks. r²SCAN+rVV10's surface energies with water, against 7 measured on powders: 62% off on average (our mark is 25%), and 0 are too large in size; the changes between them are 92% off (mark 50%), and 13 of 17 go the right way. This missed our marks. A search with twice the effort, from another seed, found a lower form, by over 0.02 J/m², in 3 of 34 films with an ending or moved ions that keep their phase. The largest gain was 0.09 J/m², or 8% of their mean surface energy. The records give the forms so found, but a film with no such start may have missed as much."], "members": [{"member": "n = 4", "r²SCAN+rVV10": 166.1, "r²SCAN": 144.9, "PBEsol": 123.9, "LDA": 96.1, "one-shot HSE06": 158.8}, {"member": "n = 8", "note": "Some of its molecules are on no cation, and its levels depend on how those are turned, so they aren't compared.", "r²SCAN+rVV10": -46.6, "r²SCAN": -37.4, "PBEsol": -64.3, "LDA": -172.1}], "agreement": {"margin": 3.0, "all methods": {"on_each_member's_sign": {"agree": 2, "disagree": 0}, "on_each_pair's_order": {"agree": 1, "disagree": 0}}, "r²SCAN against r²SCAN+rVV10": {"on_each_member's_sign": {"agree": 2, "disagree": 0}, "on_each_pair's_order": {"agree": 1, "disagree": 0}, "mean_difference": -6.0, "mean_absolute_difference_as_percent_of_the_mean_size": 14.3, "mean_absolute_difference_in_changes_between_members_as_percent_of_their_mean_size": 14.3}, "PBEsol against r²SCAN+rVV10": {"on_each_member's_sign": {"agree": 2, "disagree": 0}, "on_each_pair's_order": {"agree": 1, "disagree": 0}, "mean_difference": -29.9, "mean_absolute_difference_as_percent_of_the_mean_size": 28.2, "mean_absolute_difference_in_changes_between_members_as_percent_of_their_mean_size": 11.5}, "LDA against r²SCAN+rVV10": {"on_each_member's_sign": {"agree": 2, "disagree": 0}, "on_each_pair's_order": {"agree": 1, "disagree": 0}, "mean_difference": -97.8, "mean_absolute_difference_as_percent_of_the_mean_size": 91.9, "mean_absolute_difference_in_changes_between_members_as_percent_of_their_mean_size": 26.1}}}, {"quantity": "the energy of the change from the bare film, against free H2O at 0 K, in eV for each (H2O taken up)", "methods_and_checks": ["Single points, in VASP unless another code is named, on r²SCAN+rVV10 structures that the learned potential PET-MAD searched, at 0 K with static nuclei. One-shot HSE06 is HSE06's energy and levels on r²SCAN+rVV10's orbitals, without self-consistency. r²SCAN+rVV10's adsorption energies of water, with no vibrations, against 10 heats measured on oxides' powders: 39% off on average (our mark is 25%), and 10 are too large in size; the changes between them are 59% off (mark 50%), and 26 of 33 go the right way. This missed our marks. r²SCAN+rVV10's adsorption energies of water and ammonia, with no vibrations, against 6 from thermal desorption off single faces of TiO2 and MgO: 24% off on average (our mark is 25%), and 5 are too large in size; the changes between them are 40% off (mark 50%), and 6 of 6 go the right way. This met our marks. r²SCAN+rVV10's surface energies with water, against 7 measured on powders: 62% off on average (our mark is 25%), and 0 are too large in size; the changes between them are 92% off (mark 50%), and 13 of 17 go the right way. This missed our marks. A search with twice the effort, from another seed, found a lower form, by over 0.02 J/m², in 3 of 34 films with an ending or moved ions that keep their phase. The largest gain was 0.09 J/m², or 8% of their mean surface energy. The records give the forms so found, but a film with no such start may have missed as much."], "members": [{"member": "n = 4", "r²SCAN+rVV10": -1.577, "r²SCAN": -1.418, "PBEsol": -1.404, "LDA": -1.825, "one-shot HSE06": -1.22}, {"member": "n = 8", "note": "Some of its molecules are on no cation, and its levels depend on how those are turned, so they aren't compared.", "r²SCAN+rVV10": -1.32, "r²SCAN": -1.165, "PBEsol": -1.173, "LDA": -1.583}], "agreement": {"margin": 0.03, "all methods": {"on_each_member's_sign": {"agree": 2, "disagree": 0}, "on_each_pair's_order": {"agree": 1, "disagree": 0}}, "r²SCAN against r²SCAN+rVV10": {"on_each_member's_sign": {"agree": 2, "disagree": 0}, "on_each_pair's_order": {"agree": 1, "disagree": 0}, "mean_difference": 0.157, "mean_absolute_difference_as_percent_of_the_mean_size": 10.8, "mean_absolute_difference_in_changes_between_members_as_percent_of_their_mean_size": 1.6}, "PBEsol against r²SCAN+rVV10": {"on_each_member's_sign": {"agree": 2, "disagree": 0}, "on_each_pair's_order": {"agree": 1, "disagree": 0}, "mean_difference": 0.16, "mean_absolute_difference_as_percent_of_the_mean_size": 11.0, "mean_absolute_difference_in_changes_between_members_as_percent_of_their_mean_size": 10.1}, "LDA against r²SCAN+rVV10": {"on_each_member's_sign": {"agree": 2, "disagree": 0}, "on_each_pair's_order": {"agree": 1, "disagree": 0}, "mean_difference": -0.255, "mean_absolute_difference_as_percent_of_the_mean_size": 17.6, "mean_absolute_difference_in_changes_between_members_as_percent_of_their_mean_size": 5.8}}}, {"quantity": "the mean surface stress, in N/m", "methods_and_checks": ["Single points, in VASP unless another code is named, on r²SCAN+rVV10 structures that the learned potential PET-MAD searched, at 0 K with static nuclei. One-shot HSE06 is HSE06's energy and levels on r²SCAN+rVV10's orbitals, without self-consistency. It hasn't been checked against measurements. A search with twice the effort, from another seed, found a lower form, by over 0.02 J/m², in 3 of 34 films with an ending or moved ions that keep their phase. The largest gain was 0.09 J/m², or 8% of their mean surface energy. The records give the forms so found, but a film with no such start may have missed as much."], "members": [{"member": "n = 4", "r²SCAN+rVV10": 2.53}, {"member": "n = 8", "note": "Some of its molecules are on no cation, and its levels depend on how those are turned, so they aren't compared.", "r²SCAN+rVV10": 0.48}]}]}